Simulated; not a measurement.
{"formula": "C20H18I4N4O2", "space_group": "P-1", "property": "relaxed structure and formation energy", "method": {"name": "r²SCAN+rVV10", "program": "dft", "known_error": "On molecular and organic crystals with hydrogen in our tests, none with a Hubbard U, it put 14 formation energies 0.1 eV per atom below their measured enthalpies, and made volumes 5% too small, on average. Its competing phases and elements may have used one too. Put on one zero, their energies agreed within 0.13 meV per atom in nine of ten, but about one magnetic run in fifty ended in another state."}, "notes": ["The values with spin–orbit coupling rest on a further run, with no atom moved. All the others leave it out.", "The hull is built from a list of measured and predicted phases of these elements, in the same method. Most of those were relaxed by a learned potential and then loosely by DFT, which in a few left the potential's cell as it was.", "The formation energy leaves out zero-point energy, which matters with so much hydrogen, and in our tests those of compounds rich in N–H bonds lay 0.06 to 0.19 eV per atom below their measured enthalpies.", "An organic compound can lie far above the hull and still keep, since its bonds change only over high barriers.", "The groups are judged by their atoms' distances, and leave out bonds to metals.", "A label such as C1 counts that element's sites, in the structure's order.", "The formation energy is relative to graphite, H₂ molecules, O₂ molecules, N₂ molecules and solid I₂.", "Our list of phases has no other structure of this formula, so none was compared."], "caution": "Some of these results are doubtful; see the notes after them.", "values": {"formation_energy_eV_per_atom": 0.027, "energy_above_hull_meV_per_atom": 386, "cohesive_energy_eV_per_atom": 4.7, "band_gap_eV": 0.42, "gap_is_direct": true, "least_direct_gap_eV": 0.42, "density_g_per_cm3": 2.29, "volume_Å3_per_atom": 12.89, "magnetic_order": "none", "formation_energy_with_spin_orbit_eV_per_atom": 0.028, "band_gap_with_spin_orbit_eV": 0.41, "least_direct_gap_with_spin_orbit_eV": 0.41, "covalent_groups_of_non_metals_per_formula_unit": {"C12H18N4O2": 1}, "dimensions_of_bonding": 1, "is_polar": false, "nearest_neighbours_Å": {"H–N": 1.02, "C–H": 1.09, "C–N": 1.15, "C–C": 1.23, "C–O": 1.24, "C–I": 2.12}, "neighbours": {"C1": "1 O at 1.24 Å, 1 N at 1.32 Å (O–C–N 124°) and 1 C at 1.53 Å", "C2 and C6": "2 C (1 at 1.23 and 1 at 1.38 Å) (176° apart)", "C3, C7 and C9": "2 H at 1.09 to 1.10 Å (106 to 107° apart) and 2 C at 1.45 to 1.53 Å (C–C–C 111 to 113°)", "C4": "2 H at 1.09 Å (108° apart), 1 N at 1.45 Å and 1 C at 1.53 Å (N–C–C 112°)", "C5 and C10": "2 C at 1.38 Å (125 to 126° apart) and 1 I at 2.12 Å", "C8": "1 N at 1.15 Å and 1 C at 1.45 Å (N–C–C 178°)", "H1, H2, H3, H4, H5, H6, H8 and H9": "1 C at 1.09 to 1.10 Å", "H7": "1 N at 1.02 Å, facing 1 O at 1.82 Å (N–H···O 153°)", "O": "1 C at 1.24 Å", "N1": "1 C at 1.15 Å", "N2": "1 H at 1.02 Å and 2 C at 1.32 and 1.45 Å (C–N–C 121°)", "I1 and I2": "1 C at 2.12 Å"}, "lowest_mixture_of_other_formulas": [{"formula": "NH4I", "space_group": "P4/nmm", "share_of_atoms": 0.5, "formation_energy_eV_per_atom": -0.499, "structure_is_from": "the Materials Project"}, {"formula": "C", "share_of_atoms": 0.406}, {"formula": "H2O", "space_group": "R-3", "share_of_atoms": 0.062, "formation_energy_eV_per_atom": -1.067, "structure_is_from": "the Materials Project"}, {"formula": "CO2", "space_group": "Pa-3", "share_of_atoms": 0.031, "formation_energy_eV_per_atom": -1.384, "structure_is_from": "the Materials Project"}], "energy_above_that_mixture_meV_per_atom": 386}, "measured": ["Measured at an unlisted temperature: a = 4.940 Å, b = 8.699 Å, c = 15.821 Å, α = 94.87°, β = 97.66° and γ = 98.58° (Journal of the American Chemical Society, 2008; COD 4107898). The relaxed volume is 6.6% smaller. In the measured cell, the relaxed fractional coordinates put the farthest atom 0.37 Å from its measured place. One C atom's nearest C in the measured crystal lies at 1.46 Å, and in the relaxed one those two lie 1.53 Å apart. One C atom's nearest N in the measured crystal lies at 1.13 Å, and in the relaxed one those two lie 1.15 Å apart. Either the calculation or the measurement may be at fault, since published coordinates are often much less sure than the cell.", "Measured: volume 13.80 Å³/atom (273 K, diffraction).", "Measured: volume 14.11 Å³/atom (273 K, diffraction)."], "structure": {"cell": {"a": 4.926, "b": 8.123, "c": 15.869, "alpha": 95.06, "beta": 97.19, "gamma": 98.76}, "sites": [["C", "2i", 0.0396, 0.0618, 0.4682], ["C", "2i", 0.0505, 0.451, 0.7645], ["C", "2i", 0.1329, 0.8638, 0.7257], ["C", "2i", 0.1359, 0.7709, 0.638], ["C", "2i", 0.2329, 0.5659, 0.2556], ["C", "2i", 0.3041, 0.4651, 0.7773], ["C", "2i", 0.4083, 0.0342, 0.857], ["C", "2i", 0.3202, 0.8891, 0.0993], ["C", "2i", 0.4215, 0.9438, 0.769], ["C", "2i", 0.4116, 0.5124, 0.203], ["H", "2i", 0.0008, 0.0408, 0.2817], ["H", "2i", 0.0604, 0.3133, 0.3828], ["H", "2i", 0.0395, 0.776, 0.7665], ["H", "2i", 0.2797, 0.1324, 0.8515], ["H", "2i", 0.3117, 0.9469, 0.8977], ["H", "2i", 0.3034, 0.6967, 0.6396], ["H", "2i", 0.3682, 0.9247, 0.5594], ["H", "2i", 0.519, 0.0327, 0.7294], ["H", "2i", 0.4479, 0.1528, 0.2235], ["O", "2i", 0.2847, 0.108, 0.4591], ["N", "2i", 0.1014, 0.8279, 0.0664], ["N", "2i", 0.1746, 0.8859, 0.5739], ["I", "2i", 0.2369, 0.3776, 0.0834], ["I", "2i", 0.4028, 0.682, 0.38]], "relaxed_in": "r²SCAN+rVV10", "before_relaxation": {"source": "a measured one from the Crystallography Open Database", "space_group": "P-1", "cell": {"a": 4.94, "b": 8.699, "c": 15.821, "alpha": 94.87, "beta": 97.66, "gamma": 98.58}, "sites": [["C", "2i", 0.034, 0.0536, 0.4686], ["C", "2i", 0.062, 0.4597, 0.7644], ["C", "2i", 0.13, 0.858, 0.7193], ["C", "2i", 0.149, 0.78, 0.6329], ["C", "2i", 0.229, 0.5633, 0.2562], ["C", "2i", 0.311, 0.4689, 0.7761], ["C", "2i", 0.358, 0.024, 0.8572], ["C", "2i", 0.368, 0.894, 0.1027], ["C", "2i", 0.391, 0.945, 0.7675], ["C", "2i", 0.395, 0.51, 0.2024], ["H", "2i", 0.0014, 0.0694, 0.2881], ["H", "2i", 0.0147, 0.2983, 0.3859], ["H", "2i", 0.0549, 0.7796, 0.7536], ["H", "2i", 0.2283, 0.0969, 0.8506], ["H", "2i", 0.2889, 0.9454, 0.8926], ["H", "2i", 0.3088, 0.7264, 0.6372], ["H", "2i", 0.336, 0.9207, 0.5584], ["H", "2i", 0.4661, 0.0243, 0.7339], ["H", "2i", 0.4772, 0.1271, 0.2245], ["O", "2i", 0.2779, 0.1033, 0.4593], ["N", "2i", 0.166, 0.83, 0.0651], ["N", "2i", 0.174, 0.8897, 0.5707], ["I", "2i", 0.2226, 0.3784, 0.0843], ["I", "2i", 0.3933, 0.6803, 0.3768]]}}, "notes_on_the_results": {"notes": ["DFT reaches this structure both by itself and after a learned potential has taken the relaxation's first steps. No distortion of lower symmetry was looked for, except any that an order of spins or orbitals brings, so the crystal may be unstable against one.", "With a gap as narrow as this crystal's, r²SCAN+rVV10 can put the wrong valley lowest, as it does in Ge.", "Its volume ends 7% smaller and its cell's b ends 7% shorter than in the measured structure from which it began. The calculation leaves out thermal and zero-point expansion.", "The strongest bonds, judged by their lengths, form chains and separate C₁₂H₁₈O₂N₄ groups, and the shortest contact between those is H–O at 1.82 Å. That joins two of one kind of part, and not parts of different kinds. Between atoms other than H it is O–N at 2.77 Å.", "No moments survive from a start with parallel spins.", "The band gap is direct, at the zone-boundary point k = (0, 0.5, 0). The valence bands are as high at Γ, to within 0.01 eV. Here k is in the reciprocal axes of the conventional cell.", "Spin–orbit coupling changes the gap little, and narrows the direct gaps little on average, so the bands are taken not to be inverted by it.", "In r²SCAN+rVV10, a gap as narrow as this crystal's is often half the real one, or less."]}, "run_times": {"relaxation_and_ground_state": ["The learned potential PET-MAD, first guess at the structure, which DFT may not use (48 atoms): 25 s on 4 vCPUs (Intel Xeon).", "r²SCAN+rVV10 single point, 5 runs (48 atoms): from 9 s (24 k-points, light settings) to 28 s (16 k-points, spin-polarised) on 16 vCPUs (AMD EPYC), summing to 82 s.", "r²SCAN+rVV10 relaxation, 5 runs (48 atoms): from 18 s (20 k-points, 5 steps) to 64 s (30 k-points, 13 steps) on 16 vCPUs (AMD EPYC), summing to 3.4 min.", "r²SCAN+rVV10 single point with band energies, 2 runs (48 atoms, 36 k-points): 19 s (bands at 32 k-points) and 44 s (bands at 149 k-points) on 16 vCPUs (AMD EPYC).", "r²SCAN+rVV10+SOC single point with band energies, 2 runs (48 atoms, 24 k-points): 34 s (with a search for the band edges over many further k-points) and 36 s (bands at 11 k-points) on 16 vCPUs (AMD EPYC).", "Together these used 1.9 vCPU-hours."]}}